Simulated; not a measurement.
{"formula": "C3H6KNO5", "space_group": "P2_1/c", "property": "relaxed structure and formation energy", "method": {"name": "r²SCAN+rVV10", "program": "dft", "known_error": "On molecular and organic crystals with hydrogen in our tests, none with a Hubbard U, it put 14 formation energies 0.1 eV per atom below their measured enthalpies, and made volumes 5% too small, on average. Its competing phases and elements may have used any of our builds. Put on one zero, their energies agreed within 0.13 meV per atom in nine of ten, but about one magnetic run in fifty ended in another state."}, "notes": ["The hull is built from a list of measured and predicted phases of these elements, in the same method. Most of those were relaxed by a learned potential and then loosely by DFT, which in a few left the potential's cell as it was.", "The formation energy leaves out zero-point energy, which matters with so much hydrogen, and in our tests those of compounds rich in N–H bonds lay 0.06 to 0.19 eV per atom below their measured enthalpies.", "An organic compound can lie far above the hull and still keep, since its bonds change only over high barriers.", "The groups are judged by their atoms' distances, and leave out bonds to metals.", "A label such as C1 counts that element's sites, in the structure's order.", "The formation energy is relative to bcc K, graphite, O₂ molecules, N₂ molecules and H₂ molecules.", "Our list of phases has no other structure of this formula, so none was compared.", "The gap in r²SCAN+rVV10 is typically 20 to 30% too narrow, by our tests."], "values": {"formation_energy_eV_per_atom": -0.885, "energy_above_hull_meV_per_atom": 193, "cohesive_energy_eV_per_atom": 4.45, "band_gap_eV": 4.97, "gap_is_direct": true, "least_direct_gap_eV": 4.97, "density_g_per_cm3": 1.88, "volume_Å3_per_atom": 9.66, "magnetic_order": "none", "covalent_groups_of_non_metals_per_formula_unit": {"C3H4NO4": 1, "H2O": 1}, "dimensions_of_bonding": 3, "is_polar": false, "nearest_neighbours_Å": {"O–H": 0.98, "N–H": 1.02, "C–H": 1.09, "C–O": 1.24, "K–O": 2.69}, "neighbours": {"K": "8 O at 2.69 to 2.99 Å", "C1": "1 O at 1.24 Å, 1 N at 1.33 Å (O–C–N 123°) and 1 C at 1.51 Å", "C2": "2 O at 1.26 and 1.27 Å (124° apart) and 1 C at 1.52 Å", "C3": "2 H at 1.09 and 1.10 Å (108° apart) and 2 C at 1.51 and 1.52 Å (C–C–C 113°)", "O1": "1 H at 1.01 Å, 1 N at 1.38 Å and 2 K at 2.93 and 2.99 Å", "O2 and O3": "1 C at 1.24 to 1.26 Å and 2 K at 2.74 to 2.88 Å", "O4": "2 H at 0.98 Å (106° apart) and 2 K at 2.69 and 2.81 Å (K–O–K 88°)", "O5": "1 C at 1.27 Å", "N": "1 H at 1.02 Å, 1 C at 1.33 Å and 1 O at 1.38 Å (C–N–O 120°)", "H1": "1 O at 1.01 Å, facing 1 O at 1.64 Å (O–H···O 178°)", "H2": "1 N at 1.02 Å, facing 1 O at 1.88 Å (N–H···O 164°)", "H3 and H4": "1 O at 0.98 Å, facing 1 O at 1.77 to 1.80 Å (O–H···O 172 to 177°)", "H5 and H6": "1 C at 1.09 to 1.10 Å"}, "shortest_distances_of_other_pairs_Å": {"K–C": 3.29, "K–K": 3.81}, "lowest_mixture_of_other_formulas": [{"formula": "(NH4)2CO3·H2O", "space_group": "Pnma", "share_of_atoms": 0.531, "formation_energy_eV_per_atom": -0.855, "structure_is_from": "OQMD"}, {"formula": "KHCO3", "space_group": "P-1", "share_of_atoms": 0.375, "formation_energy_eV_per_atom": -1.664, "structure_is_from": "the Materials Project"}, {"formula": "C", "share_of_atoms": 0.094}], "energy_above_that_mixture_meV_per_atom": 193}, "measured": ["Measured at 100 K: a = 7.457 Å, b = 13.002 Å, c = 6.816 Å and β = 105.41° (Prisyazhnaya et al., Acta Crystallographica E, 2009; COD 2223312). The relaxed volume is 3.0% smaller. In the measured cell, the relaxed fractional coordinates put every atom but H within 0.04 Å of its measured place, and every H within 0.24 Å. A measured place of H is often rough, above all where it was found with X-rays, which hardly see H and put it too near the atom that it is bonded to.", "Measured: volume 9.95 Å³/atom (100 K, diffraction)."], "structure": {"cell": {"a": 7.407, "b": 12.794, "c": 6.757, "beta": 105.12}, "sites": [["K", "4e", 0.0015, 0.1395, 0.1], ["C", "4e", 0.2983, 0.6715, 0.8908], ["C", "4e", 0.3573, 0.142, 0.5783], ["C", "4e", 0.4959, 0.6851, 0.021], ["O", "4e", 0.0296, 0.5654, 0.8183], ["O", "4e", 0.1936, 0.1769, 0.516], ["O", "4e", 0.2277, 0.7325, 0.7498], ["O", "4e", 0.2742, 0.0132, 0.0443], ["O", "4e", 0.4043, 0.07, 0.7101], ["N", "4e", 0.2066, 0.5894, 0.9381], ["H", "4e", 0.0584, 0.107, 0.6212], ["H", "4e", 0.2635, 0.5379, 0.0524], ["H", "4e", 0.3161, 0.0352, 0.9253], ["H", "4e", 0.3823, 0.5197, 0.638], ["H", "4e", 0.4794, 0.2317, 0.9487], ["H", "4e", 0.4826, 0.1456, 0.3309]], "relaxed_in": "r²SCAN+rVV10", "before_relaxation": {"source": "a measured one from the Crystallography Open Database", "space_group": "P2_1/c", "cell": {"a": 7.457, "b": 13.002, "c": 6.816, "beta": 105.41}, "sites": [["K", "4e", 0.0036, 0.1405, 0.0979], ["C", "4e", 0.3005, 0.6716, 0.892], ["C", "4e", 0.3566, 0.1416, 0.5776], ["C", "4e", 0.498, 0.6853, 0.0208], ["O", "4e", 0.0338, 0.566, 0.8191], ["O", "4e", 0.1936, 0.1753, 0.515], ["O", "4e", 0.2284, 0.732, 0.7539], ["O", "4e", 0.2719, 0.0127, 0.0392], ["O", "4e", 0.4056, 0.0708, 0.7078], ["N", "4e", 0.2112, 0.5903, 0.9396], ["H", "4e", 0.043, 0.1001, 0.624], ["H", "4e", 0.257, 0.5503, 0.027], ["H", "4e", 0.307, 0.0327, 0.938], ["H", "4e", 0.363, 0.5096, 0.625], ["H", "4e", 0.478, 0.2419, 0.9536], ["H", "4e", 0.489, 0.1518, 0.349]]}}, "notes_on_the_results": {"notes": ["DFT reaches this structure both by itself and after a learned potential has taken the relaxation's first steps. No distortion of lower symmetry was looked for, except any that an order of spins or orbitals brings, so the crystal may be unstable against one.", "The relaxed crystal is itself among the listed phases, and the Materials Project or the COD lists a sample in its space group.", "No moments survive from a start with parallel spins.", "The band gap is direct, at Γ. The valence bands are as high at a point near k = (0.1, 0.02, 0.24), to within 0.01 eV. Here k is in the reciprocal axes of the conventional cell."]}, "run_times": {"relaxation_and_ground_state": ["The learned potential PET-MAD, first guess at the structure, which DFT may not use (64 atoms): 20 s on 4 vCPUs (Intel Xeon).", "r²SCAN+rVV10 single point, 3 runs (64 atoms): from 14 s to 18 s (both of those: 20 k-points, spin-polarised) on 16 vCPUs (AMD EPYC), summing to 49 s.", "r²SCAN+rVV10 relaxation, 2 runs (64 atoms): 23 s (12 k-points, 9 steps) and 31 s (20 k-points, 10 steps) on 16 vCPUs (AMD EPYC).", "r²SCAN+rVV10 single point with band energies, 3 runs (64 atoms, 20 k-points): from 15 s (bands at 17 k-points) to 38 s (bands at 74 k-points) on 16 vCPUs (AMD EPYC), summing to 70 s.", "Together these used 47 vCPU-minutes."]}}